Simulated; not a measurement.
{"formula": "Mg3Bi2", "space_group": "P-3m1", "property": "relaxed structure and ground state", "method": {"name": "OFR2", "program": "VASP 6.6.1", "in_general": "The crystal is relaxed with density functional theory in VASP, a plane-wave PAW code, using OFR2, a meta-GGA functional that takes the density's Laplacian in place of the orbitals' kinetic energy, with spin. DFT starts from a learned potential's guess (PET-MAD or PET-OMat) where that lies near the starting structure, and from the starting structure too where the guess goes far. A few collinear magnetic orders are tried wherever a moment survives, and the relaxation keeps the starting symmetry unless such an order lowers it. All this is at 0 K, for perfectly ordered crystals, without zero-point energy, spin–orbit coupling, a Hubbard U or long-range dispersion forces. VASP gives the energies, forces and stresses, and our own optimiser moves the atoms and the cell, with the stress corrected for the finite cutoff. In our tests 14 of 17 magnets with up to four atoms gave a result, for 4 to 38 core-hours each, and most larger ones hadn't after three hours on 16 CPUs. Its stress missed its energy's slope by enough to move the volumes of elemental H, Mn and Fe by 4 to 5%, and its forces on Zr were noisy by up to 0.08 eV/Å. Two elements that it doesn't take here converged in it to energies that seem too low by over 0.1 eV per atom, and a compound could do the same.", "caveats": ["Spin–orbit coupling, which is left out, may narrow or close this gap. In our tests on 266 insulators with bismuth, pooled over methods from PBE and r²SCAN to hybrids and G₀W₀, it took 0.45 eV off the gap in the median, and up to 1.7.", "In our tests this functional took one or more elements, which it isn't run on, to energies that seem too low by over 0.1 eV per atom. A compound could do the same."]}, "structure": {"cell": {"a": 4.623, "c": 7.328}, "sites": [["Mg", "1a", 0, 0, 0], ["Mg", "2d", "1/3", "2/3", 0.3724], ["Bi", "2d", "1/3", "2/3", 0.7792]], "relaxed_in": "OFR2", "starting_structure": "a calculated one from the Materials Project", "before_relaxation": {"space_group": "P-3m1", "cell": {"a": 4.676, "c": 7.407}, "sites": [["Mg", "1a", 0, 0, 0], ["Mg", "2d", "1/3", "2/3", 0.37], ["Bi", "2d", "1/3", "2/3", 0.777]]}}, "values": {"volume_Å3_per_atom": 27.13, "density_g_per_cm3": 6.01, "formation_energy_eV_per_atom": -0.259, "band_gap_eV": 0.1, "least_direct_gap_eV": 0.26, "magnetic_order": "none"}, "notes_on_the_results": {"notes": ["Relaxed Mg₃Bi₂: space group P-3m1, 5 atoms in the primitive cell, 27.13 Å³ per atom, 6.01 g/cm³", "Neighbours: Mg1 has 6 Bi at 3.12 Å [octahedron, angles 84 to 96°]. Mg2 has 4 Bi (3 at 2.89 and 1 at 2.98 Å) and 3 Mg at 3.26 Å. Bi has 7 Mg (3 at 2.89, 1 at 2.98 and 3 at 3.12 Å).", "Formation energy: −0.259 eV per atom, from hcp Mg (space group P6_3/mmc) and rhombohedral Bi (space group R-3m).", "Magnetism: no moments survive from a start with parallel spins.", "Band gap (OFR2): 0.10 eV, indirect, from Γ to a point near k = (0.42, 0, 0.33). The least direct gap is 0.26 eV, at Γ. Spin–orbit coupling, which is left out, may narrow or close this gap. In our tests on 266 insulators with bismuth, pooled over methods from PBE and r²SCAN to hybrids and G₀W₀, it took 0.45 eV off the gap in the median, and up to 1.7. Here k is in the reciprocal axes of the conventional cell."]}, "run_times": {"this_calculation": ["VASP, OFR2 single point, 2 runs (5 atoms): 1.9 min (36 k-points, spin-polarised, light settings) and 5.6 min (196 k-points) on 4 vCPUs (AMD EPYC).", "The learned potential PET-OMat, finite-difference Hessian to precondition DFT's relaxation, 2 runs (5 atoms): 7 to 9 s each on 4 vCPUs.", "VASP, OFR2 relaxation, 2 runs (5 atoms): 6.5 min (100 k-points, 3 steps) and 22 min (196 k-points, 5 steps) on 16 vCPUs (AMD EPYC).", "VASP, OFR2 single point with band energies, 5 runs (5 atoms, 196 k-points): from 2.0 min (bands at 19 k-points) to 7.5 min (bands at 271 k-points) on 16 vCPUs (AMD EPYC), summing to 16 min.", "Together these used 12 vCPU-hours."]}}